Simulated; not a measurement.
{"fragment": "CO2", "formula": "CO2", "covered_by": "CO*, 4 in the cell, or 3.0 a nm²", "face": "Mo₃Si(110)", "about": "Part of a network of reactions for the thermal atomic layer deposition of Mo3Si on itself. The slab was cut from the crystal at rev-vdW-DF2's lattice (a = 4.891 Å), and is 6.7 Å thick, with its lowest 44% of atoms held and Si outermost. In rev-vdW-DF2 it had the lowest surface energy of 15 endings of 5 low-index faces that aren't polar, each in its smallest cell, at chemical potentials midway between those of the film's equilibria with its two neighbouring solids. In rev-vdW-DF2's tests of this slab with Cl, CO and an adatom, a finer k-mesh than the energies' moved an energy of adsorption by up to 0.008 eV (0.5%), a wider cell (where the site was the same) by 0.005 eV (0.3%), and more held layers by 0.05 eV (3.1%), where the percentages are of those energies' mean size.", "method": "Plane-wave PAW DFT in our DFT code. rev-vdW-DF2 made the structures and vibrations, from starts that learned potentials proposed, and r²SCAN+rVV10, optB88-vdW and RPBE are single points on those structures. optB88-vdW is close kin to rev-vdW-DF2, so their agreement shows little. RPBE has no dispersion, so it binds large fragments too weakly, to the slab and to each other. A star marks what is adsorbed. Energies are electronic, with no zero-point energy unless they say so. PET-MAD ran with D3 dispersion. The slab is Mo48Si24, with its lowest 32 atoms held, in a cell of 1.35 nm² by 25 Å, with a dipole correction. Its k-mesh is 2×2 shifted for structures and 3×3 shifted for energies, which are extrapolated from a Gaussian smearing of 0.2 eV. Each energy had a search for lower electronic states. rev-vdW-DF2's also tested for a magnet, and the other methods have spin only where it found one. In a bond or a structure the slab's atoms are marked (s) and the layer's (l), and z is from the slab's highest atom under the layer alone. Atoms count as bonded within 1.22 times the sum of their covalent radii plus 0.1 Å, and hollows of different stacking aren't told apart. Wavenumbers are with the slab held still, so by the reduced mass the stretch of a bond to one of its atoms is too low, by up to about half where that atom is much the lighter. The layer is held still too, so the stretch of a heavy atom's bond to one of its light atoms can be several times too low. The layer's copies are spectators, and whatever the equation names is added to them. Every structure has that same count, which stay whole on the slab but are arranged anew, and its energy is taken against the layer alone, as its own search arranged it, which needn't be the lowest way. What is added can squeeze the spectators into the rest of a small cell, which can cost more than on a wide face at this coverage. Only a metal atom that is added, bare or in a complex, may bond to spectators, and not if one of its ligands is their like. Any other bond to one counts as another species, and so as another step. Whether such a layer would form, or last at a process's temperature, isn't tested here.", "the_layer_alone_in_rev-vdW-DF2": {"copies_by_their_bonds": {"C to 1 Mo": 4}}, "known_errors": ["Against 9 binding energies of H, O and small molecules on Ru, Rh and Ir, derived from measurements, the mean absolute error was 0.33 eV (29% of the mean size) in rev-vdW-DF2, 0.49 (43%) in r²SCAN+rVV10, 0.33 (29%) in optB88-vdW and 0.29 (25%) in RPBE. In rev-vdW-DF2, all of them were too strong. RPBE's error is mostly that of NH₃ and two alkanes, which it binds too weakly or not at all. In rev-vdW-DF2, 7 differences between them of over 0.2 eV (0.61 on average) were 25% off, and 100% had the right sign. So rev-vdW-DF2 missed our pass mark (0.2 eV and 25%, with differences under 50% off and 85% right in sign). Trends between faces are barely tested. No measured case had a halogen, a precursor or a large ligand, or was on Mo or a compound.", "That check is of clean faces. Among spectators only two values were checked, water's binding among O on Ru and CO's barrier to burning among O on Rh (with 0.44 of a layer, against the measured 0.5), and the mean absolute error was 0.18 eV (20% of the mean size) in rev-vdW-DF2, 0.33 (37%) in r²SCAN+rVV10, 0.18 (21%) in optB88-vdW and 0.27 (30%) in RPBE. These are too few for a pass.", "A lower arrangement may exist. A fragment that is no step's reactant has seldom had such a start.", "Of 161 random states and tops on covered faces, a search twice as long from another seed found one lower by over 0.1 eV for 29 (18%), by 1.12 eV at most, and only a higher one for 25. It found one for 1 of the 2 that had none.", "In 14 random cases with no spin in the narrower cells, VASP's r²SCAN+rVV10 gave the saddles' heights over their two ends within 0.008 eV of this program's on average (1.0% of their mean size), and 0.04 eV at worst."], "search": "The learned potential PET-MAD relaxed 64 starts, and then 32 changes to the lowest. Some were set aside, as it broke up (2 starts). Another learned potential relaxed the lowest again. DFT relaxed 5 of the proposed structures.", "reaction": "CO2(g) → CO2*", "its_energy_eV": {"covered": {"rev-vdW-DF2": -0.56, "r²SCAN+rVV10": -0.63, "optB88-vdW": -0.57, "RPBE": 0.35, "range": "0.98 eV, 186% of their mean size (0.07 eV without RPBE)", "signs": "differ, but only by RPBE's"}, "clean": {"rev-vdW-DF2": -0.44, "r²SCAN+rVV10": -0.48, "optB88-vdW": -0.45, "RPBE": 0.41}}, "rise_from_the_clean_face_eV": {"rev-vdW-DF2": -0.12, "r²SCAN+rVV10": -0.16, "optB88-vdW": -0.12, "RPBE": -0.07, "range": "0.09 eV, 77% of their mean size (0.04 eV without RPBE)", "signs": "agree"}, "in_rev-vdW-DF2": {"bonded": "O to 1 Mo (×2); C to 2 Mo and 1 Si", "bonded_on_the_clean_face": "O to 1 Mo (×2); C to 2 Mo and 1 Si", "bonds_to_the_slab_Å": {"O1–Mo(s)": [2.12], "C2–Si(s)": [1.93], "C2–Mo(s)": [2.48, 2.56], "O3–Mo(s)": [2.13]}, "own_bonds_Å": {"O1–C2": 1.3, "C2–O3": 1.3}, "bader_charge_e": -1.44, "bader_charges_e": {"O1": -1.09, "C2": 0.74, "O3": -1.09}, "work_function_eV": {"the_layer_alone": 5.27, "with_it": 5.5}, "wavenumbers_cm-1": "168 230 280 327 346 511 698 1106 1309", "to_the_nearest_spectators_Å": ["O3–C(l) 3.05", "O1–C(l) 3.28", "O3–C(l) 5.25"], "structure_Å": "O1 0.00 0.00 1.53; C2 0.86 -0.94 1.28; O3 0.64 -2.18 1.59; Mo(s) -0.23 0.32 -0.55; Mo(s) 0.55 -2.82 -0.44; Si(s) 2.29 -0.58 0.03; C(l) 3.66 -2.59 1.55; C(l) -3.28 0.05 1.61; C(l) 4.53 -5.71 1.55"}, "run_times": ["a search for a fragment's layers with the learned potential PET-MAD (112 atoms): 2,717 s on 16 vCPUs (AMD EPYC).", "anneals by molecular dynamics, and relaxations with a learned potential, and not DFT (80 atoms): 145 s on one shared H100.", "relaxations with a learned potential, and not DFT, 2 runs (80 to 83 atoms): 2 s each on one shared H100.", "rev-vdW-DF2 relaxation of a slab in our DFT code, 10 runs (80 to 83 atoms): 59 to 187 s each on 16 vCPUs (AMD EPYC, Intel Xeon).", "rev-vdW-DF2 single point on a slab in our DFT code, with a search for lower electronic states, 4 runs (80 to 83 atoms): 67 to 682 s each on 16 vCPUs (AMD EPYC, Intel Xeon).", "a search for a fragment's poses with the learned potential PET-MAD (75 atoms): 700 s on 16 vCPUs (AMD EPYC).", "a search for a fragment's poses among spectators with the learned potential PET-MAD (83 atoms): 268 s on 16 vCPUs (AMD EPYC).", "r²SCAN+rVV10 single point on a slab in our DFT code, with a search for lower electronic states, 2 runs (80 to 83 atoms): 138 to 148 s each on 16 vCPUs (AMD EPYC).", "optB88-vdW single point on a slab in our DFT code, with a search for lower electronic states, 2 runs (80 to 83 atoms): 52 to 58 s each on 16 vCPUs (AMD EPYC).", "RPBE single point on a slab in our DFT code, with a search for lower electronic states, 2 runs (80 to 83 atoms): 61 to 67 s each on 16 vCPUs (Intel Xeon).", "rev-vdW-DF2 force constants of an adsorbate by finite differences in our DFT code (83 atoms): 420 s on 16 vCPUs (Intel Xeon)."]}